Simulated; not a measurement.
{"formula": "Rb2LaPrO4", "space_group": "P2/m", "property": "band gap", "method": {"name": "HSE06, without phonons or spin–orbit coupling", "program": "our DFT code", "known_error": "In our tests on crystals other than halides to which it gave 4 to 6 eV, HSE06 missed 14 measured band gaps by 0.4 eV on average, nearly always too narrow, and 28 edges of absorption by as much, either way."}, "notes": ["Real 4f levels can lie within the gap, and absorb light below it.", "Coordinates of k are in the reciprocal axes of the conventional cell.", "The remaining notes are on the crystal's structure and ground state.", "Pr is calculated as trivalent, with its 4f electrons held in the core, so their moment and levels are left out. Its PAW file is pslibrary's, regenerated with an added f projector that was set by agreement with VASP.", "Pr's filled 4f level can really lie above the anions' bands, and narrow the gap greatly. Pr₂O₃'s measured optical gap is 3.9 eV (quoted by Boust et al., arXiv:2110.00400), while in our test HSE06 gave 5.3 with Pr's 4f shell frozen."], "structure": {"cell": {"a": 6.428, "b": 3.711, "c": 6.897, "beta": 108.1}, "sites": [["Rb", "1a", 0, 0, 0], ["Rb", "1e", 0.5, 0.5, 0], ["La", "1f", 0, 0.5, 0.5], ["Pr", "1g", 0.5, 0, 0.5], ["O", "2m", 0.2293, 0, 0.6827], ["O", "2n", 0.2737, 0.5, 0.3162]], "relaxed_in": "r²SCAN", "starting_structure": "a calculated one from the Alexandria database"}, "values": {"band_gap_eV": 4.69, "gap_type": "direct", "valence_top_at": "zone-boundary point k = (0.5, 0.5, −0.5)", "conduction_bottom_at": "zone-boundary point k = (0.5, 0.5, −0.5)", "least_direct_gap_eV": 4.69}, "ground_state": {"method": "r²SCAN", "program": "our DFT code", "energy_above_hull_meV_per_atom": 0, "band_gap_eV": 3.7, "magnetic_order_without_4f_moments": "none"}, "run_times": {"this_property": ["Our DFT code, HSE06 single point with band energies (8 atoms, 45 k-points, bands at 8 k-points): 65 s on 16 vCPUs (Intel Xeon)."]}}